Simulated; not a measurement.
{"material": "amorphous SiO₂/largely crystalline HfO₂ with an oxide layer of 75% Ca and 25% P", "family": "dipole layers between amorphous silica and largely crystalline hafnia", "design": {"dopant": "P", "codopant": "Ca", "share": 75}, "added_cations_1e14_per_cm2": {"Ca": 5.44, "P": 1.81}, "method": "Learned potentials made this structure. NEP89 quenched the two films, and PET-MAD relaxed them, and then, with every mass set to 25 u, melted the middle of the stack at 5000 K, held it at 3200 K for 4.5 ps, cooled it to 1400 K in 9 ps and then to 100 K, and relaxed it. r²SCAN at 500 eV (PAW, Γ point, dipole correction) then relaxed it for up to 12 steps, towards 0.12 eV/Å. Atoms tagged 0 stayed where the potentials put them, and those tagged 2 moved as one body. The undoped stacks' and crystalline oxides' values were calculated beforehand in the DFT code, with the same PAW files. A threshold shift is the vacuum step of a blank, which is the same stack with a layer of HfO₂, less this stack's. In trials with P alone, no chain of bonds joined the silica to the hafnia in 3 of 16 cells. The shift of such a cell is that of two separate faces with the oxide between them, and not of a bonded gate stack.", "check_against_measurements": "This method missed its check: for six elements, differences between mean shifts were 0.32 V off, where 0.25 was allowed and predicting no change gives 0.44. That supports a large change's direction, and not its size. The other quantities are unchecked. No measured shift was compared for Ca. No measured shift was compared for P.", "limits": "There is no silicon channel, gate metal or fixed charge, and the layer was put at the interface by hand. The potentials have no explicit long-range electrostatics. PET-MAD's energies favour large dipoles more than r²SCAN's do, so it probably exaggerates differences between layers. The slab's free faces can set its gap. The melt's height is fixed by an assumed volume for each oxide, which the added thickness mostly repeats.", "note": "This is one small glass. Its step scatters from glass to glass by 0.6 to 1.2 V, depending on the layer, so only the mean of many is a prediction. A state's shares are as the DFT code divides it among the atoms, and another division would give other shares.", "zero_of_the_shifts": "The blank only adds HfO₂ to HfO₂, which should shift nothing, yet its vacuum step lies 0.26 ± 0.05 V from that of the stack with no layer, for an unknown cause. So the zero of these shifts is unsure by about that much, and those from the blank were mostly more negative than the measured ones.", "threshold_shift_of_all_cells_V": {"mean": -0.69, "standard_error": 0.088, "cells": 128, "mean_from_the_stack_with_no_layer": -0.425}, "r2SCAN": {"vacuum_step_hafnia_less_silica_eV": -1.073, "slab_gap_eV": 4.25, "highest_filled_state_shares": {"O": 0.95, "Si": 0.0, "Hf": 0.03, "Ca": 0.02, "P": 0.0}, "lowest_empty_state_shares": {"O": 0.4, "Si": 0.0, "Hf": 0.59, "Ca": 0.0, "P": 0.0}, "threshold_shift_V": -0.833, "largest_force_left_eV_per_angstrom": 0.116, "dopants": {"Ca": {"effective_coordination_number": 4.91, "oxygen_bond_angstrom": 2.356, "share_of_its_oxygens_on_Si": 0.38, "share_of_its_oxygens_on_Hf": 0.69}, "P": {"effective_coordination_number": 3.93, "oxygen_bond_angstrom": 1.539, "share_of_its_oxygens_on_Si": 0.12, "share_of_its_oxygens_on_Hf": 0.62}}, "Si_O_Si_bridges": 42, "oxygens_on_one_Si": 12, "O_O_bonds": 0}, "structure_from_the_learned_potentials": {"cell_angstrom": [10.5, 10.5, 29.0], "elements": "O O O O O Si O Si O O O O Si O Si O Si O Si O O O O Si O Si Si Si O Si O O O Si O Si Si O Si Si O O Si O O Si O Si O O O O O O O Si Si O O O O Si O O O O O O Si O O Si O Hf O O O O Hf Hf O O Hf O O Hf O O Hf O Hf O O O O O Hf O Hf O O O O O O O Hf O O O Hf Hf Hf O O Hf O Hf Hf O O O Hf Hf Hf O O O O O O Hf Hf Hf O O Hf O O O O O O Hf Ca Ca Ca O O O O O O O O P Ca Ca P O O O Ca", "tags": "0001011101010110011000000001011011100000001011011100110001011111101111011222212112112211212122221211222212212112211212122211112221121112111112121111111111111111111", "positions_angstrom": [[1.98, 3.914, 7.845], [7.871, 2.614, 7.963], [5.545, 5.747, 6.467], [5.33, 8.034, 10.332], [4.013, 0.08, 5.887], [2.553, 2.258, 11.279], [3.481, 7.173, 12.031], [0.578, 4.545, 11.668], [9.98, 6.447, 5.085], [10.448, 9.245, 14.325], [4.756, 4.007, 8.235], [5.511, 4.342, 10.722], [0.583, 4.335, 8.575], [7.098, 9.821, 9.581], [3.805, 7.519, 10.492], [0.914, 9.46, 8.824], [7.845, 2.907, 6.348], [1.201, 3.038, 11.834], [2.263, 10.204, 9.391], [8.814, 4.104, 5.827], [8.344, 1.584, 5.512], [6.611, 7.559, 8.144], [1.002, 4.284, 5.431], [5.262, 9.753, 6.503], [1.362, 9.98, 6.311], [8.335, 0.04, 6.035], [10.143, 5.045, 5.926], [1.529, 9.208, 14.152], [5.351, 8.254, 5.879], [5.194, 6.281, 18.817], [7.086, 3.442, 12.506], [2.798, 0.661, 8.138], [8.975, 2.767, 14.114], [7.462, 0.485, 10.647], [3.198, 3.384, 10.284], [9.176, 7.733, 5.724], [5.084, 4.227, 6.665], [10.095, 8.07, 7.02], [2.203, 3.553, 6.257], [0.196, 9.522, 7.376], [6.27, 3.27, 6.097], [4.989, 9.603, 8.09], [6.735, 3.302, 10.906], [9.394, 0.018, 7.29], [8.834, 1.186, 10.052], [4.232, 4.483, 9.689], [2.123, 1.965, 5.952], [2.642, 6.426, 13.208], [7.64, 10.484, 12.109], [3.698, 6.042, 9.712], [6.756, 10.362, 6.374], [8.835, 9.25, 5.106], [2.134, 7.64, 14.215], [3.577, 1.97, 12.527], [10.26, 2.956, 8.747], [2.582, 0.539, 6.539], [6.294, 7.138, 6.597], [2.982, 8.831, 9.958], [7.734, 7.048, 5.916], [3.483, 5.328, 14.047], [9.572, 4.568, 12.322], [8.375, 4.103, 13.303], [7.683, 5.125, 14.307], [1.382, 5.662, 12.51], [2.15, 0.865, 10.536], [10.331, 5.324, 7.528], [8.106, 3.726, 10.168], [0.644, 4.965, 10.081], [8.806, 2.57, 9.243], [6.363, 1.764, 10.562], [3.7, 4.014, 5.849], [6.016, 8.765, 9.064], [5.376, 2.321, 20.311], [1.863, 7.35, 22.387], [5.36, 0.667, 23.915], [0.112, 0.98, 22.088], [5.359, 3.474, 23.853], [10.3, 5.315, 19.061], [8.864, 2.1, 22.382], [5.28, 2.004, 16.748], [8.68, 10.4, 19.866], [1.86, 0.667, 23.91], [3.62, 3.233, 19.759], [2.262, 10.106, 15.345], [5.364, 8.727, 23.861], [5.364, 7.351, 22.391], [5.664, 6.318, 17.238], [1.711, 7.66, 20.243], [3.614, 10.015, 23.486], [7.579, 4.969, 18.501], [0.114, 10.017, 23.484], [5.123, 4.718, 19.384], [3.612, 0.981, 22.095], [8.863, 5.914, 23.912], [5.358, 5.913, 23.914], [7.117, 8.759, 21.91], [3.617, 0.514, 14.051], [0.112, 6.233, 22.093], [8.983, 1.239, 18.316], [3.707, 6.956, 18.87], [1.861, 5.913, 23.908], [3.612, 6.234, 22.092], [1.859, 3.474, 23.848], [7.112, 6.235, 22.099], [3.74, 2.333, 17.958], [3.606, 3.503, 21.897], [0.11, 4.763, 23.477], [5.227, 9.804, 19.701], [0.112, 8.754, 21.907], [7.778, 8.431, 18.106], [0.339, 3.52, 19.767], [3.608, 4.764, 23.479], [5.361, 2.099, 22.386], [8.836, 2.648, 20.083], [5.793, 3.712, 15.904], [7.114, 10.017, 23.491], [2.164, 4.572, 19.328], [1.861, 2.099, 22.379], [7.038, 9.073, 19.799], [1.866, 8.725, 23.856], [8.861, 3.475, 23.851], [0.107, 3.505, 21.894], [1.62, 6.372, 18.589], [7.253, 5.149, 16.341], [0.02, 9.152, 19.702], [5.826, 10.493, 16.726], [7.11, 3.508, 21.9], [7.113, 0.984, 22.101], [8.864, 8.726, 23.864], [9.103, 1.319, 16.085], [2.179, 6.067, 16.762], [7.111, 4.764, 23.484], [6.946, 3.451, 19.694], [3.373, 9.024, 19.606], [8.881, 7.682, 20.327], [8.867, 0.668, 23.912], [8.781, 6.646, 18.562], [1.91, 2.296, 20.324], [6.99, 2.147, 18.117], [5.995, 7.174, 19.938], [8.631, 6.543, 16.544], [3.621, 8.757, 21.905], [10.205, 10.207, 17.874], [8.864, 7.353, 22.392], [3.701, 7.713, 16.248], [9.295, 8.699, 16.287], [2.413, 4.11, 15.802], [5.878, 1.048, 14.539], [1.719, 10.19, 19.75], [7.444, 9.516, 15.04], [2.277, 9.975, 12.927], [4.877, 9.35, 14.682], [0.154, 2.305, 18.242], [0.544, 2.907, 15.515], [3.099, 9.235, 17.714], [6.095, 10.15, 15.24], [1.814, 0.592, 17.495], [4.991, 3.598, 13.728], [9.555, 2.723, 15.617], [0.061, 7.714, 18.193], [3.654, 2.091, 15.315], [8.812, 3.753, 16.44], [8.895, 0.284, 13.749]]}, "structure_after_r2SCAN": {"cell_angstrom": [10.5, 10.5, 29.0], "elements": "O O O O O Si O Si O O O O Si O Si O Si O Si O O O O Si O Si Si Si O Si O O O Si O Si Si O Si Si O O Si O O Si O Si O O O O O O O Si Si O O O O Si O O O O O O Si O O Si O Hf O O O O Hf Hf O O Hf O O Hf O O Hf O Hf O O O O O Hf O Hf O O O O O O O Hf O O O Hf Hf Hf O O Hf O Hf Hf O O O Hf Hf Hf O O O O O O Hf Hf Hf O O Hf O O O O O O Hf Ca Ca Ca O O O O O O O O P Ca Ca P O O O Ca", "tags": "0001011101010110011000000001011011100000001011011100110001011111101111011222212112112211212122221211222212212112211212122211112221121112111112121111111111111111111", "positions_angstrom": [[1.98, 3.914, 7.845], [7.871, 2.614, 7.963], [5.545, 5.747, 6.467], [5.34, 8.045, 10.331], [4.013, 0.08, 5.887], [2.569, 2.256, 11.282], [3.522, 7.145, 12.018], [0.602, 4.534, 11.663], [9.98, 6.447, 5.085], [10.536, 9.206, 14.301], [4.756, 4.007, 8.235], [5.53, 4.34, 10.714], [0.583, 4.335, 8.575], [7.108, 9.826, 9.563], [3.821, 7.509, 10.481], [0.914, 9.46, 8.824], [7.845, 2.907, 6.348], [1.202, 3.015, 11.821], [2.267, 10.197, 9.394], [8.814, 4.104, 5.827], [8.344, 1.584, 5.512], [6.611, 7.559, 8.144], [1.002, 4.284, 5.431], [5.262, 9.753, 6.503], [1.362, 9.98, 6.311], [8.335, 0.04, 6.035], [10.143, 5.045, 5.926], [1.618, 9.164, 14.131], [5.351, 8.254, 5.879], [5.329, 6.25, 18.819], [7.112, 3.438, 12.501], [2.798, 0.661, 8.138], [9.016, 2.729, 14.087], [7.478, 0.481, 10.639], [3.21, 3.385, 10.288], [9.176, 7.733, 5.724], [5.084, 4.227, 6.665], [10.095, 8.07, 7.02], [2.203, 3.553, 6.257], [0.196, 9.522, 7.376], [6.27, 3.27, 6.097], [4.989, 9.603, 8.09], [6.751, 3.3, 10.908], [9.394, 0.018, 7.29], [8.847, 1.182, 10.041], [4.244, 4.48, 9.693], [2.123, 1.965, 5.952], [2.701, 6.381, 13.196], [7.664, 10.465, 12.094], [3.716, 6.037, 9.693], [6.756, 10.362, 6.374], [8.835, 9.25, 5.106], [2.215, 7.597, 14.204], [3.586, 1.973, 12.53], [10.26, 2.956, 8.747], [2.582, 0.539, 6.539], [6.294, 7.138, 6.597], [2.989, 8.816, 9.94], [7.734, 7.048, 5.916], [3.551, 5.284, 14.022], [9.598, 4.555, 12.31], [8.412, 4.075, 13.294], [7.748, 5.103, 14.307], [1.43, 5.63, 12.506], [2.17, 0.86, 10.537], [10.331, 5.324, 7.528], [8.115, 3.726, 10.162], [0.66, 4.96, 10.078], [8.808, 2.569, 9.241], [6.382, 1.759, 10.566], [3.7, 4.014, 5.849], [6.024, 8.769, 9.062], [5.517, 2.297, 20.305], [2.01, 7.324, 22.376], [5.507, 0.641, 23.904], [0.259, 0.954, 22.077], [5.506, 3.448, 23.841], [10.446, 5.288, 19.055], [9.01, 2.074, 22.371], [5.409, 1.956, 16.75], [8.832, 10.377, 19.866], [2.007, 0.641, 23.899], [3.757, 3.195, 19.746], [2.359, 10.048, 15.326], [5.511, 8.701, 23.85], [5.511, 7.325, 22.38], [5.774, 6.284, 17.232], [1.848, 7.637, 20.226], [3.76, 9.99, 23.475], [7.721, 4.927, 18.486], [0.261, 9.992, 23.473], [5.259, 4.68, 19.359], [3.759, 0.955, 22.083], [9.01, 5.888, 23.901], [5.505, 5.887, 23.903], [7.264, 8.733, 21.898], [3.689, 0.489, 14.033], [0.259, 6.207, 22.081], [9.128, 1.213, 18.305], [3.846, 6.924, 18.888], [2.008, 5.888, 23.897], [3.759, 6.208, 22.081], [2.006, 3.448, 23.836], [7.259, 6.209, 22.088], [3.887, 2.264, 17.967], [3.753, 3.478, 21.886], [0.257, 4.737, 23.466], [5.378, 9.778, 19.715], [0.259, 8.728, 21.895], [7.91, 8.412, 18.093], [0.483, 3.489, 19.751], [3.755, 4.738, 23.467], [5.508, 2.073, 22.374], [8.981, 2.614, 20.066], [5.89, 3.667, 15.906], [7.261, 9.991, 23.479], [2.301, 4.516, 19.259], [2.008, 2.073, 22.368], [7.191, 9.045, 19.797], [2.013, 8.699, 23.845], [9.008, 3.449, 23.84], [0.254, 3.479, 21.883], [1.758, 6.343, 18.583], [7.35, 5.122, 16.343], [0.162, 9.12, 19.69], [5.92, 10.445, 16.638], [7.257, 3.482, 21.888], [7.26, 0.959, 22.09], [9.011, 8.7, 23.853], [9.219, 1.28, 16.049], [2.33, 6.046, 16.758], [7.258, 4.738, 23.472], [7.084, 3.41, 19.682], [3.526, 8.998, 19.603], [9.016, 7.646, 20.307], [9.014, 0.642, 23.9], [8.927, 6.604, 18.545], [2.048, 2.272, 20.312], [7.12, 2.099, 18.101], [6.147, 7.134, 19.931], [8.727, 6.511, 16.535], [3.768, 8.731, 21.894], [10.339, 10.178, 17.855], [9.011, 7.327, 22.381], [3.844, 7.692, 16.236], [9.381, 8.675, 16.282], [2.491, 4.074, 15.816], [5.965, 1.039, 14.471], [1.862, 10.158, 19.733], [7.552, 9.522, 14.95], [2.347, 9.946, 12.906], [4.988, 9.32, 14.591], [0.289, 2.289, 18.209], [0.618, 2.89, 15.431], [3.269, 9.202, 17.709], [6.194, 10.135, 15.147], [1.96, 0.54, 17.486], [5.058, 3.559, 13.753], [9.638, 2.688, 15.576], [0.193, 7.686, 18.165], [3.739, 2.036, 15.327], [8.908, 3.712, 16.411], [9.02, 0.252, 13.674]]}, "run_times": ["melt and quench of 2 cells with the learned potential PET-MAD, 64 runs (163 atoms): 2,156 to 5,299 s each on 4 vCPUs (AMD EPYC, Intel Xeon).", "r²SCAN relaxation, 128 runs (163 atoms): 114 to 1,486 s each on 16 vCPUs (AMD EPYC, Intel Xeon).", "HSE06 single point, 4 runs (163 atoms): 415 to 686 s each on 16 vCPUs (AMD EPYC, Intel Xeon)."]}